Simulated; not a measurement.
{"material": "amorphous Ge₂₅Se₆₃Te₁₂", "family": "infrared chalcogenide glasses", "design": {"base": "Se", "second": "Te", "second_percent": 12, "third": "Ge", "third_percent": 25, "fourth": null, "fourth_percent": 0}, "nominal_atomic_percent": {"Ge": 25.0, "Se": 63.0, "Te": 12.0}, "method": "One cell of this glass, which learned potentials quenched from the melt and DFT then relaxed. One cell's values scatter about the glass's. The melts were cooled under a load, which was chosen to bring six trial glasses near their measured densities. So fast a quench leaves more disorder than a real glass has, and the composition may really crystallise or unmix. VASP then calculated the cells in r²SCAN+rVV10 at one k-point, without spin. A cell counts as relaxed if no force is over 0.15 eV/Å. A learned potential proposes how the ions follow a strain or a field, and directions in which it slides are pinned. That can leave one cell's modulus a fifth too high. The moduli are Voigt's averages, an upper bound. Neighbours are counted within 0.4 Å of the sum of their covalent radii but not across four-membered rings, and their means are over the atoms. The mean bond length averages each kind of bond's median. The formation energy is from the elements' crystals and molecules, whose runs had their own cutoff and k-meshes, with no correction. The electrons' responses are plain r²SCAN's. The spectrum is of independent electrons on a finer mesh, with the empty bands raised by HSE06's shift. Tauc's line is fitted where α is 100,000 to 400,000 per cm. The index is at 1550 nm, from that spectrum alone. The index leaves out the defects' absorption, below the Tauc gap or under 0.25 eV in r²SCAN. A nearly gapless cell's index can be a fifth from the others'.", "check_against_measurements": {"summary": "Against measurements on chalcogenide films and glasses, this method's mean error, and its root-mean-square error in a change, were: density 3% low and 4% (32 cases, and 1 with no value); Young's modulus 14% low and 20% (32 cases); index 7% high and 11% (18 cases); dielectric constant κ 4% high and 24% (8 cases, and 2 with no value); Tauc gap 22% low and 29% (27 cases). Over amorphous materials of all sorts, they were 1% high and 2% for 50 bond lengths, and 1% high and 13% for 53 coordination numbers. Between like materials the Tauc gap did no better than predicting no change. There were too few cases to judge dielectric constant κ. No formation energy or thermal conductivity was compared.", "properties": {"density": {"bar": "met", "least_change_taken_as_resolved": "10%"}, "Young's modulus": {"bar": "missed, with an error in a change of 20%, against a bar of 13% and 44% for predicting no change", "least_change_taken_as_resolved": "22%"}, "refractive index": {"bar": "missed, with an error in a change of 11%, against a bar of 3.5% and 22% for predicting no change", "least_change_taken_as_resolved": "13%"}, "mean bond length": {"bar": "missed, with an error in a change of 2.7% among films, against a bar of 2% and 22% for predicting no change", "least_change_taken_as_resolved": "4%"}, "mean coordination number": {"bar": "missed, with an error in a change of 13% (15% among films), against a bar of 10% and 69% for predicting no change", "least_change_taken_as_resolved": "17%"}}, "failed": {"Tauc gap, between like materials": "an error in a change of 29%, against a bar of 9% and 24% for predicting no change"}}, "atoms_in_the_cell": {"Ge": 25, "Se": 63, "Te": 12}, "density_g_per_cm3": 4.377, "youngs_modulus_gpa": 15.553, "mean_coordination": 2.52, "mean_bond_length_angstrom": 2.418, "formation_energy_ev_per_atom": -0.138, "static_dielectric_constant": 9.476, "refractive_index": 2.651, "tauc_gap_ev": 1.537, "bulk_modulus_gpa": 12.396, "shear_modulus_gpa": 6.024, "electronic_dielectric_constant": 6.801, "hse06_gap_between_levels_at_gamma_ev": 1.404, "failures": [], "structure_from_the_learned_potential": {"cubic_cell_side_angstrom": 14.728, "positions_angstrom": {"Ge": [[7.206, 10.855, 7.542], [11.086, 1.984, 4.431], [2.634, 11.06, 12.838], [12.202, 0.234, 12.787], [2.032, 12.226, 3.209], [2.359, 6.662, 7.509], [3.218, 9.288, 1.218], [7.602, 11.474, 3.947], [6.985, 9.186, 10.683], [4.753, 14.121, 12.765], [9.353, 14.167, 5.067], [4.913, 4.312, 2.189], [10.629, 6.39, 0.037], [5.696, 5.921, 9.089], [3.339, 3.225, 8.096], [14.015, 7.571, 5.591], [2.487, 14.293, 5.421], [14.209, 12.408, 11.423], [7.155, 1.204, 11.529], [13.44, 1.054, 1.41], [13.024, 5.819, 12.16], [14.124, 6.851, 9.464], [3.663, 2.884, 4.613], [11.312, 5.532, 3.616], [5.081, 2.047, 14.419]], "Se": [[0.889, 12.741, 1.149], [12.998, 9.685, 5.113], [11.116, 12.854, 13.129], [1.625, 1.716, 4.92], [3.683, 14.132, 7.477], [2.804, 9.971, 3.439], [4.685, 7.1, 7.289], [12.776, 6.912, 7.516], [11.888, 9.933, 1.455], [5.968, 10.743, 5.526], [7.715, 1.474, 9.265], [9.255, 9.536, 10.111], [3.647, 9.117, 11.99], [9.497, 0.79, 3.122], [14.461, 5.4, 14.047], [1.523, 4.473, 7.169], [7.768, 9.882, 2.206], [7.615, 5.104, 7.915], [0.729, 12.73, 5.142], [11.329, 1.284, 10.81], [13.054, 7.999, 11.238], [4.817, 7.638, 1.028], [3.205, 5.013, 3.674], [5.063, 2.949, 6.512], [9.791, 11.855, 4.819], [4.073, 14.682, 0.237], [12.289, 8.146, 14.668], [1.617, 8.025, 5.741], [8.896, 9.166, 7.757], [10.999, 0.568, 6.37], [8.285, 2.87, 12.773], [7.055, 13.674, 12.262], [13.479, 13.429, 1.854], [0.445, 12.346, 9.274], [10.865, 4.545, 1.486], [3.935, 13.581, 3.712], [13.72, 10.046, 2.93], [7.233, 14.329, 6.158], [7.02, 5.397, 2.437], [5.189, 2.06, 2.963], [5.566, 10.353, 9.208], [10.791, 5.265, 12.655], [11.654, 1.593, 14.639], [6.286, 6.945, 11.138], [13.913, 4.607, 10.328], [10.4, 4.097, 5.288], [7.028, 13.331, 2.577], [7.937, 13.125, 8.026], [1.603, 7.655, 9.512], [13.195, 2.325, 3.427], [0.815, 2.046, 0.773], [3.696, 11.445, 0.213], [14.511, 14.478, 12.604], [4.187, 4.345, 10.016], [10.259, 7.663, 3.635], [6.807, 10.061, 12.894], [8.457, 7.362, 0.012], [11.88, 11.982, 11.098], [4.763, 1.704, 11.952], [4.072, 4.158, 14.68], [0.279, 10.726, 12.865], [1.167, 8.44, 0.374], [3.199, 12.922, 11.446]], "Te": [[8.487, 12.035, 0.846], [2.309, 0.948, 8.922], [13.315, 1.369, 9.202], [13.382, 13.668, 7.951], [2.032, 7.268, 12.996], [13.892, 5.842, 3.694], [7.606, 1.995, 0.357], [6.171, 7.582, 3.494], [9.226, 9.492, 13.481], [8.964, 3.703, 9.511], [8.441, 7.296, 5.342], [0.397, 3.032, 13.213]]}}, "structure_relaxed_by_dft": {"cubic_cell_side_angstrom": 14.67, "positions_angstrom": {"Ge": [[7.094, 10.763, 7.395], [10.987, 1.973, 4.474], [2.684, 10.892, 12.788], [12.198, 0.158, 12.708], [2.012, 12.194, 3.162], [2.391, 6.703, 7.575], [3.161, 9.193, 1.242], [7.538, 11.412, 3.796], [7.032, 9.304, 10.563], [4.741, 14.025, 12.722], [9.208, 14.103, 5.009], [4.871, 4.402, 2.18], [10.476, 6.253, 0.149], [5.806, 5.96, 8.988], [3.391, 3.268, 8.12], [13.946, 7.608, 5.695], [2.468, 14.274, 5.391], [14.251, 12.343, 11.288], [7.035, 1.299, 11.416], [13.346, 0.976, 1.429], [12.977, 5.699, 12.225], [14.147, 6.832, 9.56], [3.616, 2.913, 4.595], [11.303, 5.485, 3.672], [4.955, 2.064, 14.354]], "Se": [[0.832, 12.62, 1.105], [12.936, 9.7, 5.12], [11.195, 12.688, 13.056], [1.579, 1.749, 4.892], [3.683, 14.142, 7.445], [2.665, 9.916, 3.442], [4.708, 7.063, 7.188], [12.718, 7.236, 7.706], [11.773, 9.877, 1.458], [5.885, 10.621, 5.351], [7.685, 1.487, 9.169], [9.167, 10.043, 9.878], [3.747, 8.889, 12.151], [9.392, 0.863, 3.113], [14.452, 5.3, 14.104], [1.555, 4.516, 7.212], [7.685, 9.858, 2.026], [7.629, 5.013, 7.749], [0.689, 12.731, 5.08], [11.269, 1.16, 10.73], [12.986, 7.894, 11.332], [4.744, 7.531, 1.097], [3.171, 5.07, 3.695], [5.051, 2.929, 6.48], [9.716, 11.813, 4.724], [4.032, 14.596, 0.245], [12.146, 8.003, 0.058], [1.578, 8.146, 5.904], [8.878, 9.19, 7.616], [10.809, 0.537, 6.398], [8.099, 2.997, 12.692], [7.068, 13.726, 12.183], [13.366, 13.298, 1.841], [0.531, 12.388, 9.127], [10.914, 4.418, 1.564], [3.922, 13.562, 3.683], [13.631, 9.964, 2.905], [7.074, 14.231, 6.074], [6.999, 5.426, 2.495], [5.156, 2.123, 2.934], [5.459, 10.25, 9.08], [10.752, 5.124, 12.703], [11.631, 1.547, 14.547], [6.631, 6.96, 10.967], [13.919, 4.556, 10.361], [10.384, 4.09, 5.375], [6.94, 13.293, 2.444], [7.793, 13.021, 7.942], [1.715, 7.604, 9.66], [13.1, 2.267, 3.443], [0.819, 1.915, 0.833], [3.65, 11.352, 0.25], [14.524, 14.414, 12.483], [4.331, 4.396, 10.002], [10.297, 7.629, 3.596], [6.959, 10.168, 12.793], [8.321, 7.197, 14.669], [11.933, 11.891, 10.976], [4.609, 1.659, 11.895], [4.026, 4.219, 14.604], [0.325, 10.62, 12.718], [1.107, 8.399, 0.357], [3.314, 12.721, 11.371]], "Te": [[8.514, 12.072, 0.77], [2.292, 0.997, 8.887], [13.238, 1.366, 9.121], [13.296, 13.623, 7.863], [1.947, 7.14, 12.962], [13.888, 5.783, 3.878], [7.494, 1.951, 0.271], [6.224, 7.67, 3.531], [9.265, 9.282, 13.389], [8.931, 3.704, 9.444], [8.466, 7.31, 5.324], [0.438, 2.943, 13.238]]}}, "run_times": ["melt and quench on a learned NEP in LAMMPS, and an anneal on PET-MAD-S 1.6, 6 runs (100 atoms): 994 to 1,171 s each on 4 vCPUs (AMD EPYC).", "r²SCAN+rVV10 relaxation in VASP, 6 runs (100 atoms): 483 to 2,038 s each on 16 vCPUs (AMD EPYC, Intel Xeon).", "r²SCAN response to a field in VASP, 4 runs (100 atoms): 1,156 to 2,540 s each on 16 vCPUs (AMD EPYC, Intel Xeon).", "r²SCAN+rVV10 force constants in VASP, 4 runs (100 atoms): 408 to 561 s each on 16 vCPUs (Intel Xeon).", "r²SCAN+rVV10 elastic constants in VASP, 6 runs (100 atoms): 883 to 1,771 s each on 16 vCPUs (AMD EPYC, Intel Xeon).", "HSE06 levels in VASP, 4 runs (100 atoms): 169 to 260 s each on 16 vCPUs (AMD EPYC, Intel Xeon).", "r²SCAN optical spectrum in VASP, 4 runs (100 atoms): 390 to 1,005 s each on 16 vCPUs (AMD EPYC, Intel Xeon)."]}